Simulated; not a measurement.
{"formula": "Tl2ZrSe3", "space_group": "P2_1/m", "property": "infrared spectrum", "method": {"name": "r²SCAN+rVV10, from the harmonic vibrations at Γ and the Born charges, with the response to a field in r²SCAN", "program": "dft", "known_error": "In our tests of r²SCAN on 200 measured infrared and Raman lines of 41 crystals, half of the frequencies were within 1.6% and nine in ten within 7%, soft ones worst, but no intensity was compared with a measurement."}, "notes": ["By symmetry, the optical modes are 12Ag + 6Bg, seen in Raman spectra alone; and 5Au + 10Bu, seen in infrared spectra alone.", "Only a few kinds of bond are examined in naming a mode's motion, so it may also stretch others.", "The lines are at their harmonic, transverse frequencies. Stability away from Γ wasn't calculated. Intensities are areas, averaged over directions and for a mole of the formula as it's written. A relative one has the largest as 100, and is null where symmetry forbids the line. Brackets give the direction of the field that is absorbed. Only the main shares of the kinetic energy are given.", "The values leave out spin–orbit coupling.", "The remaining notes are on the crystal's structure and ground state.", "Without spin–orbit coupling, a narrow gap in r²SCAN+rVV10 of a compound of Sb, Te, Hg or Tl can be too wide as well as too narrow."], "structure": {"cell": {"a": 8.101, "b": 3.915, "c": 10.643, "beta": 96.83}, "sites": [["Tl", "2e", 0.0659, 0.25, 0.1581], ["Tl", "2e", 0.7487, 0.25, 0.5036], ["Zr", "2e", 0.4085, 0.25, 0.8335], ["Se", "2e", 0.1279, 0.25, 0.6887], ["Se", "2e", 0.4504, 0.25, 0.2912], ["Se", "2e", 0.6946, 0.25, 0.0134]], "relaxed_in": "r²SCAN+rVV10", "starting_structure": "a calculated one from the Materials Cloud three-dimensional crystals database, as copied in the data set Massive Atomic Diversity"}, "values": {"infrared_active_lines": 15, "strongest_line_cm-1": 115, "its_intensity_km_per_mol": 916, "total_intensity_km_per_mol": 2184, "highest_polar_longitudinal_frequency_cm-1": 249, "lines": [{"frequency_cm-1": 30, "symmetry": "Bg", "relative_intensity": null, "raman_active": true, "kinetic_energy": "Tl 92%"}, {"frequency_cm-1": 32, "symmetry": "Ag", "relative_intensity": null, "raman_active": true, "kinetic_energy": "Tl 90%"}, {"frequency_cm-1": 39, "symmetry": "Bu (⊥ b)", "relative_intensity": 0, "raman_active": false, "kinetic_energy": "Tl 85%"}, {"frequency_cm-1": 40, "symmetry": "Au (∥ b)", "relative_intensity": 0, "raman_active": false, "kinetic_energy": "Tl 99%"}, {"frequency_cm-1": 41, "symmetry": "Bg", "relative_intensity": null, "raman_active": true, "kinetic_energy": "Tl 100%"}, {"frequency_cm-1": 42, "symmetry": "Ag", "relative_intensity": null, "raman_active": true, "kinetic_energy": "Tl 90%"}, {"frequency_cm-1": 44, "symmetry": "Ag", "relative_intensity": null, "raman_active": true, "kinetic_energy": "Tl 93%"}, {"frequency_cm-1": 45, "symmetry": "Bu (⊥ b)", "relative_intensity": 1, "raman_active": false, "kinetic_energy": "Tl 73%, Se 15%"}, {"frequency_cm-1": 45, "symmetry": "Au (∥ b)", "relative_intensity": 0, "raman_active": false, "kinetic_energy": "Tl 40%, Se 32%, Zr 28%"}, {"frequency_cm-1": 49, "symmetry": "Ag", "relative_intensity": null, "raman_active": true, "kinetic_energy": "Tl 82%"}, {"frequency_cm-1": 59, "symmetry": "Bg", "relative_intensity": null, "raman_active": true, "kinetic_energy": "Zr 62%, Se 37%"}, {"frequency_cm-1": 61, "symmetry": "Bu (⊥ b)", "relative_intensity": 18, "raman_active": false, "kinetic_energy": "Tl 54%, Se 38%"}, {"frequency_cm-1": 72, "symmetry": "Bu (⊥ b)", "relative_intensity": 13, "raman_active": false, "kinetic_energy": "Tl 68%, Se 28%"}, {"frequency_cm-1": 75, "symmetry": "Ag", "relative_intensity": null, "raman_active": true, "kinetic_energy": "Se 56%, Zr 26%, Tl 18%"}, {"frequency_cm-1": 96, "symmetry": "Ag", "relative_intensity": null, "raman_active": true, "kinetic_energy": "Se 62%, Zr 31%"}, {"frequency_cm-1": 104, "symmetry": "Bg", "relative_intensity": null, "raman_active": true, "kinetic_energy": "Se 92%"}, {"frequency_cm-1": 105, "symmetry": "Au (∥ b)", "relative_intensity": 3, "raman_active": false, "kinetic_energy": "Se 94%"}, {"frequency_cm-1": 106, "symmetry": "Ag", "relative_intensity": null, "raman_active": true, "kinetic_energy": "Se 83%"}, {"frequency_cm-1": 110, "symmetry": "Bu (⊥ b)", "relative_intensity": 6, "raman_active": false, "kinetic_energy": "Se 95%"}, {"frequency_cm-1": 115, "symmetry": "Au (∥ b)", "relative_intensity": 100, "raman_active": false, "kinetic_energy": "Zr 56%, Se 43%", "motion": "stretches Zr–Se"}, {"frequency_cm-1": 124, "symmetry": "Bg", "relative_intensity": null, "raman_active": true, "kinetic_energy": "Se 63%, Zr 37%", "motion": "stretches Zr–Se"}, {"frequency_cm-1": 126, "symmetry": "Ag", "relative_intensity": null, "raman_active": true, "kinetic_energy": "Se 89%"}, {"frequency_cm-1": 129, "symmetry": "Bu (⊥ b)", "relative_intensity": 9, "raman_active": false, "kinetic_energy": "Se 89%"}, {"frequency_cm-1": 137, "symmetry": "Au (∥ b)", "relative_intensity": 5, "raman_active": false, "kinetic_energy": "Se 97%", "motion": "stretches Zr–Se"}, {"frequency_cm-1": 140, "symmetry": "Bg", "relative_intensity": null, "raman_active": true, "kinetic_energy": "Se 100%", "motion": "stretches Zr–Se"}, {"frequency_cm-1": 149, "symmetry": "Bu (⊥ b)", "relative_intensity": 3, "raman_active": false, "kinetic_energy": "Se 91%", "motion": "stretches Zr–Se"}, {"frequency_cm-1": 155, "symmetry": "Ag", "relative_intensity": null, "raman_active": true, "kinetic_energy": "Se 99%", "motion": "stretches Zr–Se"}, {"frequency_cm-1": 177, "symmetry": "Ag", "relative_intensity": null, "raman_active": true, "kinetic_energy": "Se 94%", "motion": "stretches Zr–Se"}, {"frequency_cm-1": 189, "symmetry": "Bu (⊥ b)", "relative_intensity": 1, "raman_active": false, "kinetic_energy": "Se 97%", "motion": "stretches Zr–Se"}, {"frequency_cm-1": 199, "symmetry": "Bu (⊥ b)", "relative_intensity": 48, "raman_active": false, "kinetic_energy": "Zr 58%, Se 41%", "motion": "stretches Zr–Se"}, {"frequency_cm-1": 201, "symmetry": "Ag", "relative_intensity": null, "raman_active": true, "kinetic_energy": "Zr 52%, Se 47%", "motion": "stretches Zr–Se"}, {"frequency_cm-1": 221, "symmetry": "Ag", "relative_intensity": null, "raman_active": true, "kinetic_energy": "Zr 58%, Se 42%", "motion": "stretches Zr–Se"}, {"frequency_cm-1": 227, "symmetry": "Bu (⊥ b)", "relative_intensity": 29, "raman_active": false, "kinetic_energy": "Zr 67%, Se 32%", "motion": "stretches Zr–Se"}]}, "ground_state": {"method": "r²SCAN+rVV10", "program": "dft", "energy_above_hull_meV_per_atom": 0, "magnetic_order": "none"}, "notes_on_the_results": {"notes": ["The Born charges, as means over directions and each element's atoms, are 2.20 for Tl, 4.98 for Zr and −3.12 for Se. A line's dipole needn't follow from the mean Born charges, since their principal values run from 1.43 to 3.85 for Tl, from 3.06 to 6.97 for Zr and from −4.17 to −2.04 for Se."]}, "run_times": {"this_property": ["r²SCAN+rVV10 finite-difference Γ-point phonons with their ground state (12 atoms, 120 k-points): 2.8 min on 16 vCPUs (AMD EPYC).", "r²SCAN DFPT permittivity and Born charges with their ground state (12 atoms, 120 k-points, further k-points of its own for the field's response): 3.1 min on 16 vCPUs (Intel Xeon).", "Together these used 94 vCPU-minutes."]}}